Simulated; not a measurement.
{"formula": "CoMnTe6", "space_group": "R-3", "property": "band gap", "method": {"name": "HSE06, without phonons or spin–orbit coupling", "program": "dft", "known_error": "In our tests HSE06 left no gap in two magnets that are measured to have one of about 1 eV or more."}, "notes": ["The calculation keeps the crystal's symmetry, so it could miss a gap that needs orbitals or charges to order, or atoms to pair.", "The remaining notes are on the crystal's structure and ground state.", "r²SCAN can give a metal moments that are too large, or that the real one lacks, and can choose the wrong order."], "structure": {"cell": {"a": 6.876, "c": 15.437}, "sites": [["Co", "3a", 0, 0, 0], ["Mn", "3b", 0, 0, 0.5], ["Te", "18f", 0.0412, 0.3337, 0.7537]], "relaxed_in": "r²SCAN", "starting_structure": "a calculated one from the Alexandria database"}, "values": {"band_gap_eV": 0.0}, "ground_state": {"method": "r²SCAN", "program": "dft", "energy_above_hull_meV_per_atom": 143, "band_gap_eV": 0.0, "band_gap_with_spin_orbit_eV": 0.0, "magnetic_order": "antiferromagnetic"}, "run_times": {"this_property": ["HSE06 single point with band energies, 2 runs (16 atoms, 49 k-points, bands at 10 k-points, spin-polarised): 79 s to 1.9 min each on 32 vCPUs (AMD EPYC).", "PBEsol+U single point, 2 runs (16 atoms, 16 k-points, spin-polarised): 11 s each on 4 vCPUs (AMD EPYC).", "PBEsol+U search for the lowest filling of the orbitals (16 atoms, 16 k-points, spin-polarised, light settings): 2.2 min on 4 vCPUs (AMD EPYC).", "Together these used 1.9 vCPU-hours."]}}